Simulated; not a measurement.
{"what": "the Si 2p and N 1s XPS lines at a defect", "defect": "a vacancy of N", "place": "4.0 Å into the amorphous Si₃N₄ from interface 2, the N face, (000-1), of GaN under Si₃N₄", "stack": "Si₃N₄ on the polar faces of GaN", "series": ["XPS lines: the N vacancy in a stack of Si₃N₄ on the polar faces of GaN, by its depth at interface 2, the N face, (000-1), of GaN under Si₃N₄"], "model": "The clean cell has 292 atoms and is 11.5 × 11.5 Å in the plane. It repeats 12 Å of GaN and 11 Å of amorphous Si₃N₄, with no vacuum. In the plane the GaN has r²SCAN's lattice constant (a = 3.184 Å). The film is one small network of about 3.0 g/cm³, which stands in for the glass. 10% of its atoms are H, which its band edges and permittivity leave out. Interface 1 has 13 Ga–N bonds to the film. Interface 2 has seven N–Si bonds to the film, with three threefold N atoms left unbonded to it. Both faces' bonding was chosen by counting electrons, to fill every bond and to offset the crystal's polarisation. In r²SCAN the highest filled level, which lies mostly on N in the film, is 0.4 eV over the channel's valence edge. The cell has one twofold N atom, five fourfold N atoms and one fivefold Si atom. The cell is one of 48 networks that were annealed by switching bonds under a model of springs, with 21 H atoms on chosen sorts of site. The learned potential PET-MAD relaxed the lowest, and r²SCAN chose among eight for a low energy, a clean gap, a small field in the channel and a usual density. The cell was aged until 47 anneals and pushes with PET-MAD proposed nothing that r²SCAN put 0.01 eV lower. r²SCAN then relaxed its atoms and its period. A real interface has many local structures, and this is only one.", "method": "XPS binding energies by ΔSCF in VASP 6.6.1, with plane waves to 420 eV and PAW potentials, in the screened hybrid HSE06, the meta-GGA r²SCAN and the GGA PBEsol, each self-consistent. A binding energy is the total energy with one core electron taken from one atom, less the ground state's, with the atoms held. The valence electrons relax about the hole. The hole is spherical and has no spin, and the other core electrons are frozen, so there are no multiplets, spin–orbit splittings, satellites or widths. The structures were relaxed beforehand in our DFT code's HSE06. The runs have the one k-point (¼, ¼, ¼). The electron leaves the cell, and the hole's periodic images are removed by this study's own solution of Komsa and Pasquarello's model, with the layers' calculated optical permittivities. That leaves a lone hole at its nearest interface, with the thick layer on each side going on for ever, and with any layer of under 8.5 Å between them as it is. No layer has free carriers. The defect has the lowest form that a search found near its site, from starts that were built by rule or proposed by learned potentials. It's named as it was built, and its bonds show what it became. Only a few of the added and near atoms have a hole. Most near ones were picked for a bond to an added atom or for the largest change of their potential in our DFT code, so they aren't typical. Each charge has the spin that a search for lower electronic states found in our DFT code, and keeps it with the hole. Of the charges that stayed at the defect, those given are up to three that HSE06 has lowest as the Fermi level crosses the gap of GaN, with the one at its top, and the neutral one of a bare O vacancy. None under −4 was tried, and those over +4 only for some impurities and added protons. The defect's own images are removed by that model too, with static permittivities, and its cell is lined up with the clean stack at the far atoms. The PAW files are Ga_d, H, N and Si_GW. VASP's warning from BRMIX comes once, as a charged cell's run starts from neutral atoms' densities, and is harmless there. Where mixing didn't settle, a run went on by direct minimisation, and any error from FEXCP is that first try's.", "known_errors": "Against measurements, this study's HSE06 values (r²SCAN's at metals) were off on average by 0.32 eV (28.4%) in 55 shifts of atoms at interfaces or defects (with the right sign in 50 of the 51 of 0.3 eV or more), 0.33 eV (12.1%) in 16 shifts between layers (with the right sign in 16 of the 16 of 0.3 eV or more) and 0.42 eV (42% of a typical shift of 1 eV) in 38 lines counted from another element's or from a metal's Fermi level. Our marks are 25% with nine right signs in ten for each of the first two groups, and 0.5 eV for the third. By those, the first misses. Without GeO₂'s values, whose miss led us to change Ge's PAW file, the first group was 0.29 eV (26.6%) off, and the first misses. 49 more measured values have no calculated one. A measured peak's assignment to a bonding is itself often inferred, and some were measured on another shell, as Ga's and Ge's 3d. Of the shifts in the first two groups, Si's 36 were 0.20 eV (10.8%) off. As a test of the frozen core, HSE06's shifts between gas molecules were set against all-electron ΔSCF in PySCF: Si 2p was, on average over 5 shifts, 0.26 eV (12%) too large; N 1s was, on average over 5 shifts, 0.07 eV (2%) off. In r²SCAN, a cell of twice the area moved six shifts in three clean stacks by up to 0.04 eV (4% of a shift of 1 eV), and a 4 × 4 mesh of k-points by up to 0.01. A shift between two layers includes this model's interface dipole. Its error can only be judged from the band offsets, which have the functional's own error too. In our DFT code's HSE06 its barrier for holes from amorphous Si₃N₄ into GaN, at its (0001) face, is 0.10 eV (23%) over the median of 4 laboratories' measurements, which span 1.6 eV. In our DFT code's HSE06 its barrier for holes from GaN into amorphous Si₃N₄, at its (000-1) face, is 0.51 eV (11% of the latter layer's calculated gap) under the median of 2 laboratories' measurements. Over this study's defects the size checks average 0.02, 0.03 and 0.07 eV at charges 0, ±1 and ±2 (about 9, 3 and 6% of the initial-state changes), though far-reaching forms have none. At ±3 and ±4, where few have one, the correction for the defect's images averages 0.4 eV (25%). No higher charge has one, so those are the least sure. ", "notes": ["With the defect in charge −1, the stack's own bond N179–H180 has broken."], "conventions": "A shift is positive where the binding energy is higher, and counts from a layer's mean line in the clean stack: Si 2p from that of the amorphous Si₃N₄ and N 1s from that of the GaN. A mean line is that of the layer's regular inner atoms, with their mean initial state and the mean screening of up to three of them. A shift's initial-state part is that of the core's Kohn–Sham level in the ground state, and its final-state part is the rest, which comes from how the hole is screened. Each binding energy is calculated as a difference from the same line in a gas, and put on an absolute scale by the measured Si 2p at 107.3 eV in SiH₄ (as given in Ozaki, arXiv:1607.05544, 2016) and N 1s at 405.56 eV in NH₃ (as given in Huang, J. Chem. Theory Comput., 20, 7990, 2024). A shift uses no measured value. The valence edge of GaN is its bulk's, at the layer's middle in the clean stack, in each functional's own bands, and a crystal's includes spin–orbit coupling. Its distance from this cell's last filled level is our DFT code's, with r²SCAN's for PBEsol. A measurement from the Fermi level is higher by that level's height over the edge. An IAO charge is an atom's charge in our DFT code's intrinsic atomic orbitals, in HSE06, without the hole. Atoms keep their numbers in the clean stack. A depth counts from the plane that divides two layers, which an interface's own atoms can lie on either side of. Interface 1 is the Ga face, (0001), of GaN under Si₃N₄. Interface 2 is the N face, (000-1), of GaN under Si₃N₄. Added atoms follow the last. A change is an atom's binding energy with the defect, less its own in the clean stack. Places in Å count from the defect's centre, with z across the layers. In the model of the images the defect is three Gaussian charges of either sign, at that centre and 4 Å above and below it, which add up to its own and are fitted to the far atoms' levels. A size check is what a cell of twice the area, relaxed again, would add to a line's initial-state part, going by the potential at that atom in our DFT code's HSE06. The values don't include it.", "mean_lines_of_the_clean_stack": [{"line": "N 1s", "layer": "GaN", "inner_atoms": 45, "of_which_a_hole_counts_in_the_mean": 1, "shift_eV": "the zero", "N 1s binding energy from the valence edge of GaN, eV": {"HSE06": 395.25, "r²SCAN": 395.7, "PBEsol": 396.15}, "standard_deviation_of_their_initial_state_shifts_in_PBEsol_eV": 0.08, "slope_of_the_layer's_initial_state_shifts_along_z_in_PBEsol_eV_per_nm": -0.04, "part of the line that is screening by the other layers, in the continuum model, eV": 0.02}, {"line": "Si 2p", "layer": "amorphous Si₃N₄", "inner_atoms": 28, "of_which_a_hole_counts_in_the_mean": 3, "shift_eV": "the zero", "Si 2p binding energy from the valence edge of GaN, eV": {"HSE06": 100.07, "r²SCAN": 100.55, "PBEsol": 100.65}, "standard_deviation_of_their_initial_state_shifts_in_PBEsol_eV": 0.45, "slope_of_the_layer's_initial_state_shifts_along_z_in_PBEsol_eV_per_nm": 0.22, "part of the line that is screening by the other layers, in the continuum model, eV": -0.03}, {"line": "N 1s", "layer": "amorphous Si₃N₄", "inner_atoms": 38, "of_which_a_hole_counts_in_the_mean": 3, "shift_eV": {"HSE06": 0.13, "r²SCAN": 0.16, "PBEsol": 0.1}, "N 1s binding energy from the valence edge of GaN, eV": {"HSE06": 395.39, "r²SCAN": 395.87, "PBEsol": 396.26}, "standard_deviation_of_their_initial_state_shifts_in_PBEsol_eV": 0.32, "slope_of_the_layer's_initial_state_shifts_along_z_in_PBEsol_eV_per_nm": 0.22, "part of the line that is screening by the other layers, in the continuum model, eV": -0.03}], "the_same_atoms_in_the_clean_stack": [{"atom": "Si220", "place": "3.1 Å into the amorphous Si₃N₄ from interface 2", "bonds_angstrom": {"N268": 1.675, "N250": 1.703, "N292": 1.71, "N249": 1.714}, "iao_charge": 1.47, "Si 2p shift, eV": {"HSE06": -1.02, "r²SCAN": -1.0, "PBEsol": -0.94}, "parts_of_PBEsol's_shift_eV": {"initial_state": -0.97, "final_state": 0.03}}, {"atom": "N250", "place": "3.8 Å into the amorphous Si₃N₄ from interface 2", "bonds_angstrom": {"Si195": 1.649, "Si232": 1.701, "Si220": 1.703}, "bond_angles_degrees": [117, 120, 123], "iao_charge": -1.16, "N 1s shift, eV": {"HSE06": -0.23, "r²SCAN": -0.19, "PBEsol": -0.21}, "parts_of_PBEsol's_shift_eV": {"initial_state": -1.21, "final_state": 1.0}}, {"atom": "Si195", "place": "3.2 Å into the amorphous Si₃N₄ from interface 2", "bonds_angstrom": {"N250": 1.649, "N259": 1.721, "N273": 1.729, "N235": 1.786}, "iao_charge": 1.48, "Si 2p shift, eV": {"HSE06": -0.67, "r²SCAN": -0.65, "PBEsol": -0.61}, "parts_of_PBEsol's_shift_eV": {"initial_state": -0.61, "final_state": 0.0}}], "with_the_defect": [{"charge": "+3", "net_spin_moment_mu_B": 0, "Fermi levels at which our DFT code's HSE06 has it lowest of the charges that stayed at the defect, in eV over the valence edge of GaN where that layer comes nearest, in a gap of 3.21 eV": [0.0, 1.81], "place": "4.0 Å into the amorphous Si₃N₄ from interface 2", "new_bonds_angstrom": {"N7–Si196": 1.95, "Si220–N256": 1.7, "Si223–N250": 1.96}, "broken_bonds_angstrom": {"Si196–N256": 3.37}, "atoms_with_a_hole": [{"atom": "Si220", "which": "1.7 Å from the defect's centre", "place": "3.0 Å into the amorphous Si₃N₄ from interface 2", "bonds_angstrom": {"N249": 1.685, "N292": 1.69, "N256": 1.698, "N250": 1.815}, "iao_charge": 1.51, "Si 2p shift, eV": {"HSE06": 1.18, "r²SCAN": 1.14, "PBEsol": 1.09}, "parts_of_PBEsol's_shift_eV": {"initial_state": 1.12, "final_state": -0.03}, "change_eV": {"HSE06": 2.2, "r²SCAN": 2.13, "PBEsol": 2.03}, "parts_of_PBEsol's_change_eV": {"initial_state": 2.09, "final_state": -0.06}, "size_check_eV": 0.03}, {"atom": "N250", "which": "2.1 Å from the defect's centre", "place": "4.1 Å into the amorphous Si₃N₄ from interface 2", "bonds_angstrom": {"Si195": 1.783, "Si220": 1.815, "Si232": 1.847, "Si223": 1.956}, "iao_charge": -1.03, "N 1s shift, eV": {"HSE06": 2.63, "r²SCAN": 2.6, "PBEsol": 2.41}, "parts_of_PBEsol's_shift_eV": {"initial_state": 1.76, "final_state": 0.65}, "change_eV": {"HSE06": 2.86, "r²SCAN": 2.79, "PBEsol": 2.62}, "parts_of_PBEsol's_change_eV": {"initial_state": 2.97, "final_state": -0.35}, "size_check_eV": 0.02}, {"atom": "Si195", "which": "3.4 Å from the defect's centre", "place": "3.2 Å into the amorphous Si₃N₄ from interface 2", "bonds_angstrom": {"N259": 1.711, "N273": 1.742, "N235": 1.78, "N250": 1.783}, "iao_charge": 1.44, "Si 2p shift, eV": {"HSE06": 1.15, "r²SCAN": 1.11, "PBEsol": 1.06}, "parts_of_PBEsol's_shift_eV": {"initial_state": 1.17, "final_state": -0.11}, "change_eV": {"HSE06": 1.82, "r²SCAN": 1.76, "PBEsol": 1.67}, "parts_of_PBEsol's_change_eV": {"initial_state": 1.78, "final_state": -0.11}, "size_check_eV": 0.02}], "near_atoms_angstrom": {"Si220": [-1.21, 0.59, 0.98], "N256": [-1.04, -1.08, 0.75], "N250": [-0.72, 1.96, -0.11], "N270": [1.51, 0.21, -1.56], "Si222": [0.37, -1.91, 1.14], "Si223": [1.0, 1.78, -1.02], "N237": [2.01, -1.66, 0.45], "N249": [-0.81, 1.05, 2.55], "N292": [-2.85, 0.45, 0.59], "N263": [1.1, -1.05, 2.57], "Si228": [2.67, -0.99, -1.02], "N235": [1.58, 2.6, 0.38], "N267": [-0.37, -1.84, -2.44], "Si216": [-2.81, -1.25, 0.21], "Si217": [0.61, -0.53, -3.02], "H184": [2.73, 1.03, 1.68], "Si195": [0.0, 3.32, 0.78]}, "PBEsol's initial-state changes of the near atoms' lines, with no hole, eV": {"Si220 2p": 2.09, "N256 1s": 1.26, "N250 1s": 2.97, "N270 1s": 1.74, "Si222 2p": 1.3, "Si223 2p": 1.22, "N237 1s": 1.67, "N249 1s": 1.79, "N292 1s": 1.1, "N263 1s": 1.85, "Si228 2p": 1.62, "N235 1s": 1.35, "N267 1s": 0.77, "Si216 2p": 1.37, "Si217 2p": 0.87, "Si195 2p": 1.78}}, {"charge": "+1", "net_spin_moment_mu_B": 0, "Fermi levels at which our DFT code's HSE06 has it lowest of the charges that stayed at the defect, in eV over the valence edge of GaN where that layer comes nearest, in a gap of 3.21 eV": [1.82, 3.14], "place": "4.0 Å into the amorphous Si₃N₄ from interface 2", "new_bonds_angstrom": {"Si223–N250": 1.93}, "atoms_with_a_hole": [{"atom": "Si220", "which": "1.3 Å from the defect's centre", "place": "3.3 Å into the amorphous Si₃N₄ from interface 2", "bonds_angstrom": {"N249": 1.754, "N292": 1.762, "N250": 1.834, "Si222": 2.573}, "iao_charge": 0.92, "Si 2p shift, eV": {"HSE06": -0.45, "r²SCAN": -0.5, "PBEsol": -0.39}, "parts_of_PBEsol's_shift_eV": {"initial_state": 0.06, "final_state": -0.45}, "change_eV": {"HSE06": 0.58, "r²SCAN": 0.5, "PBEsol": 0.54}, "parts_of_PBEsol's_change_eV": {"initial_state": 1.03, "final_state": -0.49}, "size_check_eV": -0.05}, {"atom": "N250", "which": "2.1 Å from the defect's centre", "place": "4.2 Å into the amorphous Si₃N₄ from interface 2", "bonds_angstrom": {"Si195": 1.753, "Si232": 1.815, "Si220": 1.834, "Si223": 1.928}, "iao_charge": -1.02, "N 1s shift, eV": {"HSE06": 1.71, "r²SCAN": 1.7, "PBEsol": 1.55}, "parts_of_PBEsol's_shift_eV": {"initial_state": 0.89, "final_state": 0.66}, "change_eV": {"HSE06": 1.94, "r²SCAN": 1.88, "PBEsol": 1.76}, "parts_of_PBEsol's_change_eV": {"initial_state": 2.1, "final_state": -0.34}, "size_check_eV": -0.02}, {"atom": "Si195", "which": "3.4 Å from the defect's centre", "place": "3.2 Å into the amorphous Si₃N₄ from interface 2", "bonds_angstrom": {"N259": 1.702, "N273": 1.748, "N250": 1.753, "N235": 1.781}, "iao_charge": 1.45, "Si 2p shift, eV": {"HSE06": 0.39, "r²SCAN": 0.36, "PBEsol": 0.34}, "parts_of_PBEsol's_shift_eV": {"initial_state": 0.46, "final_state": -0.12}, "change_eV": {"HSE06": 1.06, "r²SCAN": 1.01, "PBEsol": 0.95}, "parts_of_PBEsol's_change_eV": {"initial_state": 1.06, "final_state": -0.11}, "size_check_eV": -0.01}], "near_atoms_angstrom": {"Si220": [-0.94, 0.46, 0.72], "N250": [-0.65, 2.03, -0.19], "Si222": [0.07, -1.88, 1.04], "N270": [1.57, 0.27, -1.61], "Si223": [1.05, 1.84, -1.07], "N237": [1.97, -1.62, 0.42], "N249": [-0.82, 0.9, 2.42], "N292": [-2.69, 0.3, 0.51], "N267": [-0.35, -1.79, -2.39], "Si228": [2.69, -0.95, -0.99], "N256": [-1.54, -1.73, 1.94], "N263": [0.91, -1.39, 2.54], "Si217": [0.64, -0.49, -3.01], "N235": [1.65, 2.67, 0.32], "Si196": [-0.55, -0.66, 3.08], "Si216": [-2.85, -1.42, 0.69], "Si195": [0.06, 3.32, 0.76]}, "PBEsol's initial-state changes of the near atoms' lines, with no hole, eV": {"Si220 2p": 1.03, "N250 1s": 2.1, "Si222 2p": 0.26, "N270 1s": 1.06, "Si223 2p": 0.54, "N237 1s": 0.46, "N249 1s": 0.64, "N292 1s": 0.6, "N267 1s": 0.4, "Si228 2p": 0.81, "N256 1s": 0.39, "N263 1s": 0.48, "Si217 2p": 0.41, "N235 1s": 0.63, "Si196 2p": 0.3, "Si216 2p": 0.32, "Si195 2p": 1.06}}, {"charge": "−1", "net_spin_moment_mu_B": 0, "Fermi levels at which our DFT code's HSE06 has it lowest of the charges that stayed at the defect, in eV over the valence edge of GaN where that layer comes nearest, in a gap of 3.21 eV": [3.15, 3.21], "place": "4.0 Å into the amorphous Si₃N₄ from interface 2", "new_bonds_angstrom": {"H180–Si223": 1.44}, "broken_bonds_angstrom": {"N179–H180": 2.09}, "atoms_with_a_hole": [{"atom": "Si220", "which": "1.3 Å from the defect's centre", "place": "3.3 Å into the amorphous Si₃N₄ from interface 2", "bonds_angstrom": {"N250": 1.727, "N292": 1.769, "N249": 1.77, "Si222": 2.632}, "iao_charge": 0.98, "Si 2p shift, eV": {"HSE06": -1.58, "r²SCAN": -1.6, "PBEsol": -1.44}, "parts_of_PBEsol's_shift_eV": {"initial_state": -0.98, "final_state": -0.46}, "change_eV": {"HSE06": -0.55, "r²SCAN": -0.6, "PBEsol": -0.5}, "parts_of_PBEsol's_change_eV": {"initial_state": -0.02, "final_state": -0.48}, "size_check_eV": -0.01}, {"atom": "N250", "which": "2.3 Å from the defect's centre", "place": "3.9 Å into the amorphous Si₃N₄ from interface 2", "bonds_angstrom": {"Si195": 1.66, "Si232": 1.707, "Si220": 1.727}, "bond_angles_degrees": [115, 120, 123], "iao_charge": -1.14, "N 1s shift, eV": {"HSE06": -0.72, "r²SCAN": -0.67, "PBEsol": -0.7}, "parts_of_PBEsol's_shift_eV": {"initial_state": -1.58, "final_state": 0.88}, "change_eV": {"HSE06": -0.49, "r²SCAN": -0.49, "PBEsol": -0.49}, "parts_of_PBEsol's_change_eV": {"initial_state": -0.36, "final_state": -0.13}, "size_check_eV": 0.0}, {"atom": "Si195", "which": "3.4 Å from the defect's centre", "place": "3.3 Å into the amorphous Si₃N₄ from interface 2", "bonds_angstrom": {"N250": 1.66, "N259": 1.749, "N235": 1.75, "N273": 1.761}, "iao_charge": 1.46, "Si 2p shift, eV": {"HSE06": -0.92, "r²SCAN": -0.91, "PBEsol": -0.87}, "parts_of_PBEsol's_shift_eV": {"initial_state": -0.84, "final_state": -0.03}, "change_eV": {"HSE06": -0.25, "r²SCAN": -0.26, "PBEsol": -0.26}, "parts_of_PBEsol's_change_eV": {"initial_state": -0.23, "final_state": -0.03}, "size_check_eV": -0.06}], "near_atoms_angstrom": {"Si220": [-0.99, 0.55, 0.71], "Si222": [0.05, -1.85, 1.0], "N270": [1.63, 0.24, -1.67], "N250": [-0.95, 2.14, 0.03], "N237": [1.98, -1.61, 0.4], "N249": [-0.83, 0.89, 2.44], "N292": [-2.73, 0.3, 0.54], "N263": [0.91, -1.39, 2.52], "N267": [-0.35, -1.79, -2.41], "Si223": [1.84, 1.98, -1.38], "N256": [-1.56, -1.75, 1.95], "Si228": [2.72, -0.96, -1.01], "Si217": [0.66, -0.47, -2.98], "N235": [1.59, 2.65, 0.22], "Si196": [-0.56, -0.67, 3.06], "Si216": [-2.86, -1.41, 0.7], "Si195": [0.03, 3.3, 0.68]}, "PBEsol's initial-state changes of the near atoms' lines, with no hole, eV": {"Si220 2p": -0.02, "Si222 2p": -0.46, "N270 1s": -0.16, "N250 1s": -0.36, "N237 1s": -0.24, "N249 1s": -0.23, "N292 1s": -0.3, "N263 1s": -0.19, "N267 1s": -0.22, "Si223 2p": -1.54, "N256 1s": -0.34, "Si228 2p": -0.07, "Si217 2p": -0.31, "N235 1s": -0.45, "Si196 2p": -0.43, "Si216 2p": -0.44, "Si195 2p": -0.23}}], "agreement_of_the_functionals_on_the_changes": {"margin": 0.1, "all methods": {"on_each_atom's_sign": {"agree": 9, "disagree": 0}, "on_each_pair's_order": {"agree": 34, "disagree": 0, "too_close_to_tell": 2}}, "r²SCAN against HSE06": {"on_each_atom's_sign": {"agree": 9, "disagree": 0}, "on_each_pair's_order": {"agree": 35, "disagree": 0, "too_close_to_tell": 1}, "mean_difference": -0.05, "mean_absolute_difference_as_percent_of_the_mean_size": 3.8, "mean_absolute_difference_in_changes_between_atoms_as_percent_of_their_mean_size": 2.0}, "PBEsol against HSE06": {"on_each_atom's_sign": {"agree": 9, "disagree": 0}, "on_each_pair's_order": {"agree": 34, "disagree": 0, "too_close_to_tell": 2}, "mean_difference": -0.0944, "mean_absolute_difference_as_percent_of_the_mean_size": 8.1, "mean_absolute_difference_in_changes_between_atoms_as_percent_of_their_mean_size": 7.8}}, "median minutes for one hole on 32 CPUs, with each functional starting from the last one's orbitals": {"PBEsol": 6.0, "r²SCAN": 6.2, "HSE06": 49.7}, "run_times": ["single points of the ground state in VASP, in PBEsol, then r²SCAN, then HSE06, 4 runs (291 to 292 atoms): 4,184 to 8,676 s each on 32 vCPUs (AMD EPYC, Intel Xeon).", "single points with a core hole in VASP, in PBEsol, then r²SCAN, then HSE06, 19 runs (291 to 292 atoms): 1,924 to 5,136 s each on 32 vCPUs (AMD EPYC, Intel Xeon)."]}